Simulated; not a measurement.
{"formula": "Mg2InN", "space_group": "Cmcm", "property": "electric field gradients and quadrupole couplings", "method": {"name": "r²SCAN", "program": "dft", "known_error": "In our tests on 74 crystals, 83 quadrupole couplings of various elements lay typically 10% from the measured ones, and within 25% four times in five, though small ones can be far off."}, "notes": ["The gradients are for atoms at rest. Vzz is the tensor's principal value of largest size. A coupling is the size of eQVzz/h, for the isotope's tabulated quadrupole moment Q (Stone, IAEA, INDC(NDS)-0833, 2021). A site's number counts its element's sites in the structure's order.", "Spin–orbit coupling is left out, which can move the gradients at and beside In. In our tests it moved some heavy elements' by next to nothing, and Bi's in Bi₂Se₃ by over half."], "caution": "Some of these results are doubtful; see the notes after them.", "structure": {"cell": {"a": 3.19, "b": 19.64, "c": 4.287}, "sites": [["Mg", "4c", 0, 0.1338, 0.25], ["Mg", "4c", 0, 0.275, 0.25], ["In", "4c", 0, 0.4516, 0.25], ["N", "4c", 0, 0.703, 0.25]], "relaxed_in": "r²SCAN", "starting_structure": "a guess, made by putting other elements into another crystal's structure, and relaxing or resizing it with learned potentials"}, "values": {"sites": {"Mg1": {"Vzz_1e21_V_per_m2": 2.57, "asymmetry": 0.75, "isotope": "25Mg", "quadrupole_coupling_size_MHz": 12.4, "highest_NQR_line_MHz": 3.41}, "Mg2": {"Vzz_1e21_V_per_m2": -1.61, "asymmetry": 0.68, "isotope": "25Mg", "quadrupole_coupling_size_MHz": 7.76, "highest_NQR_line_MHz": 2.16}, "In": {"Vzz_1e21_V_per_m2": 7.33, "asymmetry": 0.96, "Vzz_axis": "along a (towards a neighbouring In)", "isotope": "115In", "quadrupole_coupling_size_MHz": 137, "highest_NQR_line_MHz": 21.0}, "N": {"Vzz_1e21_V_per_m2": -1.96, "asymmetry": 0.26, "isotope": "14N", "quadrupole_coupling_size_MHz": 0.968, "highest_NQR_line_MHz": 0.789}}}, "ground_state": {"method": "r²SCAN", "program": "dft", "energy_above_hull_meV_per_atom": 61, "magnetic_order": "none"}, "notes_on_the_results": {"notes": ["By Löwdin's projections, In's p orbital along the axis of Vzz holds 0.73 electrons, and the two across it 0.87 each on average. These counts move charge from anions to cations, so they compare only between sites with like neighbours, and to about 0.03 electron. In our tests an imbalance of under 0.2 electron followed the gradient poorly.", "At Mg1, Mg2 and N, a coarser mesh of k-points may change the gradient by up to a quarter, or by 0.04 × 10²¹ V/m² where it is small.", "Where the asymmetry is near 1, Vzz's sign and axis say little."]}, "run_times": {"this_property": ["r²SCAN single point with electric field gradients, 2 runs (8 atoms): 9 s (1,440 k-points) and 18 s (3,600 k-points) on 16 vCPUs (AMD EPYC).", "r²SCAN single point (8 atoms, 630 k-points): 18 s on 4 vCPUs (AMD EPYC).", "Together these used 8.4 vCPU-minutes."]}}